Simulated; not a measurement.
{"formula": "SrSi2O5", "space_group": "Cmce", "property": "band gap's change with temperature", "method": {"name": "the non-adiabatic theory of Allen, Heine and Cardona, with r²SCAN's electrons and harmonic phonons from displaced atoms in a supercell, and a learned potential's thermal expansion", "program": "VASP 6.6.1, with our DFT code for the Born charges, the electronic permittivity and the expansion's effect on the gap; UPET 0.3.1 for the learned potentials; phonopy 4.13.0 to test the phonons; and our own scripts for the force constants, the longest polar waves, Fröhlich's estimate and the expansion", "known_error": "In our tests on tetrahedral group IV, III–V and II–VI semiconductors, 12 slopes near 300 K were typically 12% off measurement, mostly too gentle, and 15 zero-point shifts 40% off (most against the values in Miglio et al., arXiv:2011.12765), mostly too large in size, but other crystals may err far more: in LiH the method missed nearly all of the gap's measured fall from 0 to 300 K."}, "notes": ["Each shift, and each change of the cell, is from the static crystal, whose atoms are at rest. A band edge's shift is positive upward in energy. The edges' wave vectors are the ground state's, and a real or warm crystal may order its valleys otherwise. Excitons, spin–orbit coupling and the phonons' anharmonicity are left out.", "The thermal expansion is by the quasi-harmonic approximation to first order, in the learned potential PET-OMAD, on a structure that the potential relaxed and DFT didn't. Its strains are put on the cell that is given, and DFT gives their effect on the gap.", "Such potentials' expansions are typically 10 to 20% off measurement, and sometimes far more, and they often err on which axis expands more.", "The phonons were calculated in one supercell, of 96 atoms and with one wave vector for its electrons, and interpolated to a mesh of 14×14×6, with a correction for longer polar waves.", "A broadening of the levels by 20 meV leaves the polar phonons' part of the slope unsure by about 20%, and usually too steep.", "Fröhlich's binding, αħω, is what the field of the polar phonons alone would give a carrier at its band edge, and is only for comparison. Its mass is the square of the mean of √m over directions and over the edge's bands, a polar phonon's energy from the edge.", "The gap at 300 K is the ground state's gap plus the shift, so it has that gap's error.", "The remaining notes are on the crystal's structure and ground state.", "The gap in r²SCAN is typically 20 to 30% too narrow, by our tests."], "caution": "Some of these results are doubtful; see the notes after them.", "values": {"slope_at_300_K_meV_per_K": -0.88, "zero_point_shift_meV": -738, "shift_at_300_K_meV": -881, "change_from_0_to_300_K_meV": -143, "band_gap_at_300_K_in_r²SCAN_eV": 4.31, "by_vibrations_at_a_fixed_lattice": {"slope_at_300_K_meV_per_K": -0.82, "zero_point_shift_meV": -707, "shift_at_300_K_meV": -840}, "by_thermal_expansion": {"slope_at_300_K_meV_per_K": -0.06, "zero_point_shift_meV": -31, "shift_at_300_K_meV": -40}, "valence_edge_at_a_fixed_lattice": {"at": "Γ", "slope_at_300_K_meV_per_K": 0.48, "zero_point_shift_meV": 456, "shift_at_300_K_meV": 537}, "conduction_edge_at_a_fixed_lattice": {"at": "Γ", "slope_at_300_K_meV_per_K": -0.34, "zero_point_shift_meV": -250, "shift_at_300_K_meV": -304}, "frohlich_coupling": {"hole": 6.7, "electron": 2.3}, "frohlich_binding_meV": {"hole": 433, "electron": 159}, "frohlich_mass_m_e": {"hole": 3.4, "electron": 0.45}, "mean_electronic_permittivity": 3.2, "mean_static_permittivity": 12.5, "mean_polar_phonon_meV": 68, "mean_phonon_meV": 60, "rms_displacement_along_one_axis_pm": {"O": {"0 K": 5.0, "300 K": 6.8}, "Si": {"0 K": 3.9, "300 K": 5.7}, "Sr": {"0 K": 4.0, "300 K": 8.0}}, "volume_change_in_a_learned_potential_percent": {"0 K": 0.75, "300 K": 1.19}, "axes_change_at_300_K_in_a_learned_potential_percent": {"a": 0.62, "b": 0.0, "c": 0.57}}, "structure": {"cell": {"a": 5.242, "b": 9.29, "c": 13.467}, "sites": [["Sr", "8f", 0, 0.1591, 0.0836], ["Si", "8f", 0, 0.008, 0.6381], ["Si", "8f", 0, 0.1764, 0.8172], ["O", "8e", 0.25, 0.2515, 0.25], ["O", "8f", 0, 0.0144, 0.7569], ["O", "8f", 0, 0.1626, 0.3977], ["O", "16g", 0.2455, 0.0924, 0.9066]], "relaxed_in": "r²SCAN", "starting_structure": "a measured one from the Crystallography Open Database"}, "ground_state": {"method": "r²SCAN", "program": "our DFT code", "energy_above_hull_meV_per_atom": 117, "band_gap_eV": 5.2, "magnetic_order": "none"}, "notes_on_the_results": {"notes": ["A second learned potential, PET-MAD, gives its own expansion, likewise of a structure that it relaxed, which moves the gap by −54 meV at 0 K and −76 meV at 300 K, with a slope of −0.133 meV/K.", "Halving that mesh moves the shifts at 0 and 300 K by 34 and 9 meV, and the slope by 0.04 meV/K.", "A hole couples so strongly that it may well trap itself, which this theory leaves out.", "In VASP's runs for the vibrations, the gap between the wave vectors of the ground state's edges is 5.16 eV before any shift.", "The remaining notes are on the crystal's structure and ground state.", "Learned potentials relaxed some other structures of this formula and put them higher, and DFT didn't calculate them, so one may still be lower."]}, "run_times": {"this_property": ["Our DFT code, r²SCAN single point (32 atoms, 30 k-points): 12 s on 4 vCPUs (AMD EPYC).", "Our DFT code, r²SCAN single point, 7 runs (32 atoms, 147 k-points): 8 to 15 s each on 16 vCPUs (AMD EPYC), summing to 78 s.", "Our DFT code, r²SCAN DFPT permittivity and Born charges with their ground state (32 atoms, 30 k-points, further k-points of its own for the field's response): 20 s on 16 vCPUs (AMD EPYC).", "The learned potential PET-OMAD, relaxation, and quasi-harmonic phonons in supercells (32-atom unit cell): 4.1 min on 16 vCPUs (AMD EPYC).", "Our DFT code, r²SCAN single point with band energies, 7 runs (32 atoms, 30 k-points, bands at 27 k-points): 9 to 13 s each on 16 vCPUs (AMD EPYC), summing to 79 s.", "The learned potential PET-MAD, relaxation, and quasi-harmonic phonons in supercells (32-atom unit cell): 5.5 min on 16 vCPUs (AMD EPYC)."]}}